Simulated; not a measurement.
{"formula": "Cu6Zn8Ga", "space_group": "R-3", "property": "relaxed structure and formation energy", "method": {"name": "r²SCAN", "program": "dft", "known_error": "On alloys and other crystals with few anions or none in our tests, it missed measured formation enthalpies by 0.05 eV per atom and volumes by 1.5% on average. Its competing phases and elements may have used any of our builds. Put on one zero, their energies agreed within 0.13 meV per atom in nine of ten, but about one magnetic run in fifty ended in another state."}, "notes": ["A learned potential took the relaxation's first steps, and DFT finished it. No distortion of lower symmetry was looked for, except any that an order of spins or orbitals brings, so the crystal may be unstable against one.", "The hull is built from a list of measured and predicted phases of these elements, in the same method. Most of those were relaxed by a learned potential and then loosely by DFT, which in a few left the potential's cell as it was.", "In our tests the cohesive energies of 22 transition metals missed by 0.4 eV per atom on average, and a compound carries its elements' errors in proportion.", "The states at the Fermi level are averaged over about 0.1 eV.", "A label such as Zn1 counts that element's sites, in the structure's order.", "The formation energy is relative to fcc Cu, hcp Zn and α-Ga.", "Our list of phases has no other structure of this formula, so none was compared."], "structure": {"cell": {"a": 7.038, "c": 14.88}, "sites": [["Cu", "18f", -0.0015, 0.3321, 0.9546], ["Zn", "6c", 0, 0, 0.3306], ["Zn", "18f", 0.0011, 0.6621, 0.8777], ["Ga", "3a", 0, 0, 0]], "relaxed_in": "r²SCAN", "before_relaxation": {"source": "a calculated one from the Alexandria database", "space_group": "R-3", "cell": {"a": 7.137, "c": 15.159}, "sites": [["Cu", "18f", 0.0002, 0.3328, 0.9544], ["Zn", "6c", 0, 0, 0.3341], ["Zn", "18f", 0.0011, 0.6626, 0.8779], ["Ga", "3a", 0, 0, 0]]}}, "values": {"formation_energy_eV_per_atom": -0.055, "energy_above_hull_meV_per_atom": 70, "cohesive_energy_eV_per_atom": 2.59, "band_gap_eV": 0.0, "states_at_fermi_level_per_eV_per_atom": 0.32, "unenhanced_sommerfeld_coefficient_mJ_per_K2_per_mol_of_atoms": 0.75, "density_g_per_cm3": 7.6, "volume_Å3_per_atom": 14.18, "magnetic_order": "none", "dimensions_of_bonding": 3, "is_polar": false, "nearest_neighbours_Å": {"Cu–Ga": 2.44, "Cu–Zn": 2.44}, "neighbours": {"Cu": "1 Ga at 2.44 Å, 7 Zn at 2.44 to 2.63 Å and 3 Cu (2 at 2.70 and 1 at 2.71 Å)", "Zn1": "6 Cu (3 at 2.44 and 3 at 2.45 Å) and 6 Zn (3 at 2.93 and 3 at 2.98 Å)", "Zn2": "5 Cu at 2.46 to 2.63 Å, 5 Zn at 2.68 to 2.98 Å and 1 Ga at 3.00 Å", "Ga": "6 Cu at 2.44 Å and 6 Zn at 3.00 Å"}, "lowest_mixture_of_other_formulas": [{"formula": "Cu5Zn8", "space_group": "I-43m", "share_of_atoms": 0.835, "formation_energy_eV_per_atom": -0.126, "structure_is_from": "the Materials Project"}, {"formula": "Cu2ZnGa2", "space_group": "P-3m1", "share_of_atoms": 0.096, "formation_energy_eV_per_atom": -0.12, "structure_is_by_analogy": true}, {"formula": "Cu10Ga7", "space_group": "C2/m", "share_of_atoms": 0.068, "formation_energy_eV_per_atom": -0.121, "structure_is_by_analogy": true}], "energy_above_that_mixture_meV_per_atom": 70}, "notes_on_the_results": {"notes": ["No lower state came from starting with parallel spins."]}, "run_times": {"relaxation_and_ground_state": ["The learned potential PET-MAD, first guess at the structure, which DFT may not use (15 atoms): 12 s on 4 vCPUs (Intel Xeon).", "r²SCAN single point, 2 runs (15 atoms): 9 s (50 k-points, spin-polarised) and 19 s (162 k-points, light settings) on 4 vCPUs.", "r²SCAN single point, 3 runs (15 atoms): from 7 s (162 k-points, spin-polarised, light settings) to 10 s (484 k-points) on 16 vCPUs (AMD EPYC), summing to 25 s.", "r²SCAN relaxation (15 atoms, 162 k-points, 6 steps): 9 s on 16 vCPUs (Intel Xeon).", "r²SCAN single point with band energies (15 atoms, 6×6×6 k-mesh, bands at 172 k-points): 15 s on 16 vCPUs (AMD EPYC).", "Together these used 16 vCPU-minutes."]}}